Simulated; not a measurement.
{"formula": "K2AsS3", "space_group": "C2/m", "property": "relaxed structure and formation energy", "method": {"name": "r²SCAN+rVV10", "program": "dft"}, "notes": ["A learned potential took the relaxation's first steps, and DFT finished it. No distortion of lower symmetry was looked for, except any that an order of spins or orbitals brings, so the crystal may be unstable against one.", "The hull is built from a list of measured and predicted phases of these elements, in the same method. Most of those were relaxed by a learned potential and then loosely by DFT, which in a few left the potential's cell as it was.", "A label such as K1 counts that element's sites, in the structure's order.", "The formation energy is relative to bcc K, grey As and orthorhombic S₈.", "The gap in r²SCAN+rVV10 is typically 20 to 30% too narrow, by our tests."], "structure": {"cell": {"a": 7.521, "b": 12.078, "c": 8.29, "beta": 106.99}, "sites": [["K", "4g", 0, 0.1571, 0], ["K", "4h", 0, 0.3054, 0.5], ["As", "4i", 0.443, 0, 0.8408], ["S", "4i", 0.3127, 0, 0.2452], ["S", "8j", 0.2198, 0.3516, 0.2284]], "relaxed_in": "r²SCAN+rVV10", "before_relaxation": {"source": "a calculated one, made by putting other elements into a structure from the Materials Project or the Crystallography Open Database and relaxing it with the learned potential PET-OMat", "space_group": "C2/m", "cell": {"a": 7.589, "b": 12.531, "c": 8.524, "beta": 107.27}, "sites": [["K", "4g", 0, 0.1615, 0], ["K", "4h", 0, 0.3132, 0.5], ["As", "4i", 0.4427, 0, 0.8418], ["S", "4i", 0.3107, 0, 0.2396], ["S", "8j", 0.2191, 0.355, 0.2292]]}}, "values": {"formation_energy_eV_per_atom": -0.932, "energy_above_hull_meV_per_atom": 33, "cohesive_energy_eV_per_atom": 3.29, "band_gap_eV": 2.32, "gap_is_direct": false, "least_direct_gap_eV": 2.44, "density_g_per_cm3": 2.3, "volume_Å3_per_atom": 30.01, "magnetic_order": "none", "dimensions_of_bonding": 3, "is_polar": false, "nearest_neighbours_Å": {"As–S": 2.15, "K–S": 3.16}, "neighbours": {"K1": "6 S (2 at 3.16, 2 at 3.22 and 2 at 3.24 Å) [KS₆ octahedron, angles 83 to 108°]", "K2": "6 S (2 at 3.20 and 4 at 3.21 Å) [KS₆ octahedron, angles 68 to 108°]", "As": "3 S (2 at 2.15 and 1 at 2.16 Å) and 1 As at 2.53 Å", "S1": "1 As at 2.16 Å and 4 K (2 at 3.20 and 2 at 3.24 Å)", "S2": "1 As at 2.15 Å and 4 K (1 at 3.16, 2 at 3.21 and 1 at 3.22 Å)"}, "shortest_distances_of_other_pairs_Å": {"K–K": 3.79}, "lowest_mixture_of_other_formulas": [{"formula": "K3AsS4", "space_group": "Pnma", "share_of_atoms": 0.667, "formation_energy_eV_per_atom": -1.056, "structure_is_from": "the Materials Project"}, {"formula": "KAsS2", "space_group": "Cc", "share_of_atoms": 0.333, "formation_energy_eV_per_atom": -0.784, "structure_is_by_analogy": true}], "energy_above_that_mixture_meV_per_atom": 33}, "notes_on_the_results": {"notes": ["Another structure of this formula, one from Alexandria in space group C2/c, lies 30 meV per atom above the crystal.", "No moments survive from a start with parallel spins.", "The band gap is indirect, from the zone-boundary point k = (0, 1, 0) to the zone-boundary point k = (0, 0, 0.5). The least direct gap lies at the zone-boundary point k = (0, 0, 0.5). Here k is in the reciprocal axes of the conventional cell."], "on_the_method": {"known_error": "On compounds with a large volume per atom in our tests, it missed measured formation enthalpies by 0.06 eV per atom and volumes by 1.7% on average. Its competing phases and elements may have used any of our builds. Put on one zero, their energies agreed within 0.13 meV per atom in nine of ten, but about one magnetic run in fifty ended in another state."}}, "run_times": {"relaxation_and_ground_state": ["The learned potential PET-MAD, first guess at the structure, which DFT may not use (12 atoms): 13 s on 4 vCPUs (AMD EPYC).", "r²SCAN+rVV10 single point (12 atoms, 24 k-points, spin-polarised): 17 s on 4 vCPUs (Intel Xeon).", "r²SCAN+rVV10 single point (12 atoms, 108 k-points): 9 s on 16 vCPUs (Intel Xeon).", "r²SCAN+rVV10 relaxation (12 atoms, 24 k-points, 6 steps): 11 s on 16 vCPUs (Intel Xeon).", "r²SCAN+rVV10 single point with band energies, 2 runs (12 atoms, 24 k-points): 5 s (bands at 77 k-points) and 10 s (bands at 38 k-points) on 16 vCPUs (Intel Xeon).", "r²SCAN+rVV10 single point with band energies (12 atoms, 24 k-points, bands at 10 k-points): 21 s on 4 vCPUs (Intel Xeon).", "Together these used 13 vCPU-minutes."]}}